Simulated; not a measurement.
{"formula": "Mg2CdSe3", "space_group": "Cc", "property": "point defect", "of": {"defect": "Se on Cd's site"}, "method": {"name": "HSE06 supercell at one k-point, with the atoms held where r²SCAN+rVV10 left them after a search in PBEsol, and corrected for its size", "program": "VASP 6.6.1, with our DFT code for the band gap and the permittivities, and pydefect 0.10.1 for the correction"}, "notes": ["Charges from +4 to −2 were calculated, in a supercell of 48 atoms whose images lie 11.2 Å apart. There, at one mean-value k-point, away from Γ, VASP relaxed 22 defect structures with PBEsol, and then, with r²SCAN+rVV10, the best at each charge that the defect held. A relaxation stops, often at its first step in the second functional, once it is predicted to gain under 4 meV more in the first or 8 meV in the second, and that gain is counted. One that runs out of steps may have up to 50 meV left. The size correction (after Kumagai and Oba) uses a static permittivity of 7.5.", "Only the nearest neighbours are listed, so longer bonds may be left out.", "The remaining notes are on the crystal's structure and ground state.", "The gap in r²SCAN+rVV10 is typically 20 to 30% too narrow, by our tests."], "caution": "Some of these results are doubtful; see the notes after them.", "values": {"host_band_gap_eV": 2.88, "stable_charges": [2, 1, 0, -2], "further_charges_may_be_stable": true, "transition_levels": [{"charges": "+2/+1", "above_valence_band_eV": 0.35, "below_conduction_band_eV": 2.53}, {"charges": "+1/0", "above_valence_band_eV": 0.79, "below_conduction_band_eV": 2.1}, {"charges": "0/-2", "above_valence_band_eV": 2.22, "below_conduction_band_eV": 0.67}]}, "structure": {"cell": {"a": 7.327, "b": 12.691, "c": 7.33, "beta": 109.48}, "sites": [["Mg", "4a", 0, 0.0828, 0], ["Mg", "4a", 0.0017, 0.2488, 0.5], ["Cd", "4a", 0.0019, 0.415, 0.001], ["Se", "4a", 0.3707, 0.0874, 0.1184], ["Se", "4a", 0.373, 0.2552, 0.6287], ["Se", "4a", 0.385, 0.4168, 0.129]], "relaxed_in": "r²SCAN+rVV10", "starting_structure": "a calculated one from the Alexandria database"}, "ground_state": {"method": "r²SCAN+rVV10", "program": "our DFT code", "energy_above_hull_meV_per_atom": 17, "magnetic_order": "none"}, "notes_on_the_results": {"notes": ["VASP then ran HSE06 on five of the defect's structures and on the perfect cell, with the atoms held. Those are the states that were stable in r²SCAN or might become so, and the hybrid hasn't tested any other charge. The valence-band top is the perfect cell's highest level, moved by r²SCAN's step from its k-point to the true top, and the gap of 2.9 eV is HSE06's by our DFT code.", "As the Fermi level rises through the gap, the defect's charge goes from +2 to +1, then 0, then −2. (+2/+1) lies 0.35 eV above the valence-band top and 2.53 eV below the conduction-band bottom. (+1/0) lies 0.79 eV above the valence-band top and 2.10 eV below the conduction-band bottom. (0/−2) lies 2.22 eV above the valence-band top and 0.67 eV below the conduction-band bottom. It takes more than one electron at once, but there the charge −1 lies 0.00 eV higher, so near that a negative U isn't shown.", "Counting from the valence-band top, the study from r²SCAN+rVV10's energies, in the same gap, has (+2/+1) at 0.33 eV; (+1/0) at 0.85 eV; (0/−1) at 2.15 eV; (−1/−2) at 2.20 eV.", "At a charge of +2, it has 4 Se at 2.56 to 2.62 Å, where Cd had 4 Se at 2.65 Å. At a charge of +1, with one unpaired electron and 86% of the atoms' spin on two Se, it has 4 Se at 2.55 to 3.10 Å, where Cd had 4 Se at 2.65 Å, and lies 0.6 Å off the site. At a charge of 0, it has 3 Se at 2.57 to 2.61 Å, where Cd had 4 Se at 2.65 Å (of which 1 Se is now 3.45 Å away), and lies 1.0 Å off the site. At a charge of −2, it has 2 Se at 2.48 to 2.92 Å and 2 Mg at 2.66 to 2.69 Å, where Cd had 4 Se at 2.65 Å (of which 2 Se are now 3.66 to 3.71 Å away), and lies 1.7 Å off the site, and one Se atom has moved 1.1 Å away from the defect's site.", "HSE06 often makes so wide a gap too narrow, by a few tenths of an eV or, in the widest, by over 2 eV, so levels may lie further from one edge or both than is given, and one just inside the true gap may be missed."], "on_the_method": {"known_error": "This sort of defect wasn't checked systematically, but donors' levels deeper than 0.1 eV were 0.3 eV from measured ones on average, and anion vacancies' 0.5 eV."}}, "run_times": {"this_property": ["Our DFT code, r²SCAN single point, 2 runs (12 atoms): 19 s (36 k-points) and 56 s (5×5×5 k-mesh) on 4 vCPUs (Intel Xeon).", "Our DFT code, r²SCAN single point with band energies, 2 runs (12 atoms, 36 k-points): 28 s (bands at 13 k-points) and 73 s (bands at 78 k-points) on 4 vCPUs (Intel Xeon).", "Our DFT code, HSE06 single point with band energies (12 atoms, 36 k-points, bands at 1 k-point): 2.1 min on 16 vCPUs (AMD EPYC).", "Our DFT code, r²SCAN single point with band energies (12 atoms, 4×4×4 k-mesh, bands at 4 k-points): 20 s on 4 vCPUs (AMD EPYC).", "Our DFT code, r²SCAN DFPT Γ-point phonons, permittivity and Born charges with their ground state (12 atoms, 60 k-points, further k-points of its own for the field's response): 1.8 min on 16 vCPUs (AMD EPYC).", "pydefect, finite-size charge corrections, 26 runs: 2 to 3 s each on 4 vCPUs (AMD EPYC), summing to 58 s.", "Its runs, timed or not, include those on the perfect crystal, and the semilocal search for the defect's structures."]}}